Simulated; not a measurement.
{"formula": "Ti6Co2Ir", "space_group": "Immm", "property": "electric field gradients and quadrupole couplings", "method": {"name": "r²SCAN", "program": "dft", "known_error": "These runs use's own PAW data, which differ from the ground state's."}, "notes": ["The gradients are for atoms at rest. Vzz is the tensor's principal value of largest size. A coupling is the size of eQVzz/h, for the isotope's tabulated quadrupole moment Q (Stone, IAEA, INDC(NDS)-0833, 2021). A site's number counts its element's sites in the structure's order.", "Spin–orbit coupling is left out, which can move the gradients at and beside Ir. In our tests it moved some heavy elements' by next to nothing, and Bi's in Bi₂Se₃ by over half.", "The remaining notes are on the crystal's structure and ground state.", "r²SCAN puts the magnetic metals Cr, Fe and Co too low in energy beside many of their compounds, so one that has been made can seem unstable, most of all where that element is among its competing phases."], "structure": {"cell": {"a": 8.045, "b": 8.218, "c": 8.217}, "sites": [["Ti", "8l", 0, 0.2158, 0.1745], ["Ti", "8m", 0.2996, 0, 0.2412], ["Ti", "8n", 0.3174, 0.2872, 0], ["Co", "4e", 0.1478, 0, 0], ["Co", "4i", 0, 0, 0.3543], ["Ir", "2b", 0, 0.5, 0.5], ["Ir", "2d", 0.5, 0, 0.5]], "relaxed_in": "r²SCAN", "starting_structure": "a calculated one from the Alexandria database"}, "values": {"sites": {"Ti1": {"Vzz_1e21_V_per_m2": -3.71, "asymmetry": 0.32, "isotope": "49Ti", "quadrupole_coupling_size_MHz": 22.1, "highest_NQR_line_MHz": 4.69}, "Ti2": {"Vzz_1e21_V_per_m2": 4.31, "asymmetry": 0.43, "isotope": "49Ti", "quadrupole_coupling_size_MHz": 25.8, "highest_NQR_line_MHz": 5.41}, "Ti3": {"Vzz_1e21_V_per_m2": -4.16, "asymmetry": 0.24, "isotope": "49Ti", "quadrupole_coupling_size_MHz": 24.9, "highest_NQR_line_MHz": 5.3}, "Co1": {"Vzz_1e21_V_per_m2": 6.33, "asymmetry": 0.42, "isotope": "59Co", "quadrupole_coupling_size_MHz": 64.3, "highest_NQR_line_MHz": 13.5}, "Co2": {"Vzz_1e21_V_per_m2": -3.92, "asymmetry": 0.75, "isotope": "59Co", "quadrupole_coupling_size_MHz": 39.9, "highest_NQR_line_MHz": 8.03}, "Ir1": {"Vzz_1e21_V_per_m2": 24.5, "asymmetry": 0.19, "Vzz_axis": "along c", "isotope": "191Ir", "quadrupole_coupling_size_MHz": 483, "highest_NQR_line_MHz": 243}, "Ir2": {"Vzz_1e21_V_per_m2": 4.72, "asymmetry": 0.25, "Vzz_axis": "along a", "isotope": "191Ir", "quadrupole_coupling_size_MHz": 93.2, "highest_NQR_line_MHz": 47.1}}}, "ground_state": {"method": "r²SCAN", "program": "dft", "energy_above_hull_meV_per_atom": 76, "magnetic_order": "none"}, "notes_on_the_results": {"notes": ["By Löwdin's projections in the DFT code, Ir1's d orbitals hold 8.00 electrons, and dxy + dx²−y² − (dxz + dyz)/2 − dz² is +0.02, with z along the axis of Vzz; Ir2's d orbitals hold 7.97 electrons, and dxy + dx²−y² − (dxz + dyz)/2 − dz² is +0.01, with z along the axis of Vzz. These counts move charge from anions to cations, so they compare only between sites with like neighbours, and to about 0.03 electron. A positive imbalance makes Vzz more positive, but uneven p orbitals, which aren't counted, often outweigh it.", "The gradient at Ir1 and Ir2 is less sure than the known error says.", "At Ti1, Ti2, Ti3, Co1 and Co2, a coarser mesh of k-points may change the gradient by up to a quarter, or by 0.04 × 10²¹ V/m² where it is small."]}, "run_times": {"this_property": ["r²SCAN single point with electric field gradients (18 atoms, 9×9×9 k-mesh): 2.5 min on 4 vCPUs (Intel Xeon).", "r²SCAN single point with electric field gradients on a coarser k-mesh as a check (18 atoms, 7×7×7 k-mesh): 1.9 min on 4 vCPUs (Intel Xeon).", "r²SCAN single point (18 atoms, 7×7×7 k-mesh): 25 s on 16 vCPUs (AMD EPYC).", "Together these used 24 vCPU-minutes."]}}